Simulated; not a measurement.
{"formula": "Tm2HgSe4", "space_group": "Fd-3m", "property": "band gap", "method": {"name": "HSE06, without phonons or spin–orbit coupling", "program": "our DFT code", "known_error": "We have no test on a narrow gap among heavy atoms with 4f electrons in the core, and in our tests on 56 compounds of Tl, Pb or Bi, HSE06 without spin–orbit coupling missed the measured gap by 0.5 eV on average, and was usually too wide."}, "notes": ["Real 4f levels can lie within the gap, and absorb light below it.", "The gap with spin–orbit coupling isn't calculated, since our PAW files with 4f electrons in the core are only scalar-relativistic.", "The remaining notes are on the crystal's structure and ground state.", "Tm is calculated as trivalent, with its 4f electrons held in the core, so their moment and levels are left out. Its PAW file is pslibrary's, regenerated with an added f projector that was set by agreement with VASP.", "Tm's empty 4f level may really lie below the conduction band, and narrow the gap."], "caution": "Some of these results are doubtful; see the notes after them.", "values": {"band_gap_eV": 0.61, "gap_type": "direct", "valence_top_at": "Γ", "conduction_bottom_at": "Γ", "least_direct_gap_eV": 0.61, "band_gap_with_spin_orbit_eV": null}, "structure": {"origin_choice": 2, "cell": {"a": 11.565}, "sites": [["Tm", "16c", 0, 0, 0], ["Hg", "8b", 0.375, 0.375, 0.375], ["Se", "32e", 0.2421, 0.2421, 0.2421]], "relaxed_in": "r²SCAN+rVV10", "starting_structure": "a calculated one from the Open Quantum Materials Database"}, "ground_state": {"method": "r²SCAN+rVV10", "program": "our DFT code", "energy_above_hull_meV_per_atom": 18, "band_gap_eV": 0.19, "magnetic_order_without_4f_moments": "none"}, "notes_on_the_results": {"notes": ["Spin–orbit coupling, which is left out, may narrow this gap, or close or invert one so narrow.", "The remaining notes are on the crystal's structure and ground state.", "A further run in VASP shows that spin–orbit coupling may open, close or invert a gap in the ground state."]}, "run_times": {"this_property": ["Our DFT code, HSE06 single point (14 atoms, 4×4×4 k-mesh): 58 s on 16 vCPUs (AMD EPYC).", "Our DFT code, HSE06 single point with band energies (14 atoms, 4×4×4 k-mesh, bands at 2 k-points): 2.1 min on 16 vCPUs (AMD EPYC).", "Together these used 49 vCPU-minutes."]}}